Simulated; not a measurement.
{"formula": "MgSiP2", "space_group": "I-42d", "property": "vacancy", "of": {"defect": "Si vacancy", "ends_as": "P on Si's site beside a vacancy of P", "charge": 0}, "method": {"name": "r²SCAN supercell, relaxed in a fixed cell", "program": "dft", "known_error": "In 25 pure metals the vacancy's energy was 0.3 eV from the measured one on average and up to 1.1 eV off, and five vacancies other than O's in compounds with a gap were 0.2 to 1.1 eV too low; no alloy or metallic compound was checked, and of magnetic compounds only two oxides, whose O vacancies were 0.3 and 0.9 eV too high."}, "notes": ["It is in a supercell of 64 atoms that repeats every 11.4 Å.", "In the compound the chemical potential of Si is at most its element's, and wherever it is lower, the vacancy costs less by as much.", "Only the neutral defect was calculated, though in a crystal with a gap a charged one may cost less.", "The remaining notes are on the crystal's structure and ground state.", "The gap in r²SCAN is typically 20 to 30% too narrow, by our tests."], "caution": "Some of these results are doubtful; see the notes after them.", "values": {"formation_energy_with_its_atom_put_in_its_element_eV": 3.1, "element_as": "Si (space group Fd-3m)", "change_of_net_moment_muB": 0.0}, "structure": {"cell": {"a": 5.722, "c": 10.192}, "sites": [["Mg", "4a", 0, 0, 0], ["Si", "4b", 0, 0, 0.5], ["P", "8d", 0.2927, 0.25, 0.125]], "relaxed_in": "r²SCAN", "starting_structure": "a calculated one from the Open Quantum Materials Database"}, "ground_state": {"method": "r²SCAN", "program": "dft", "energy_above_hull_meV_per_atom": 0, "magnetic_order": "none"}, "notes_on_the_results": {"notes": ["With no atom moved, it would take 5.97 eV in a run without spin, and perhaps far less with spin.", "Relaxing moves the nearest atoms: 4 P by between 2.11 Å inwards and 0.08 Å outwards. One P atom moves into the empty site and leaves its own, so the defect is an antisite beside a vacancy of P. The distances that shorten by 0.4 Å or more, to under 3.6 Å, are 3 P–P from 3.68 to 2.23 Å and 1 Mg–Si from 3.83 to 3.05 Å.", "The crystal's gap in r²SCAN is 1.62 eV, and the vacancy leaves 2.0 electrons in it, about 0.4 eV above the valence band.", "A learned potential (PET-OMat) gave DFT its first guess. It also pushed the atoms around this vacancy to look for other minima, and the lowest that it reached in that way led DFT to the form that counts. Such a search can miss a still lower one. Four further starting structures for DFT had a new bond or two between the vacancy's anions. Those gave no clearly lower form. Also relaxed: the same site from the undistorted crystal, 1.45 eV higher (its largest move is P's 0.74 Å and its shortest new contact is P–P at 2.33 Å); the same site from a starting structure with bonded anions, 2.29 eV higher (its largest move is P's 0.79 Å and its shortest new contact is P–P at 2.49 Å); the same site from a starting structure with bonded anions, 2.65 eV higher (its largest move is P's 0.43 Å and its shortest new contact is P–P at 2.98 Å)."]}, "run_times": {"this_property": ["The learned potential PET-OMat, relaxations of a supercell with a vacancy (63 atoms, 1 defect position): 47 s on 16 vCPUs (AMD EPYC).", "r²SCAN relaxation in a fixed cell, 8 runs (9 k-points): from 27 s (63 atoms, 5 steps) to 65 s (63 atoms, spin-polarised, 5 steps) on 16 vCPUs (AMD EPYC), summing to 6.4 min.", "r²SCAN single point, 16 runs (63 atoms): from 12 s (9 k-points) to 94 s (9 k-points, spin-polarised) on 16 vCPUs (AMD EPYC), summing to 11 min.", "r²SCAN single point, 2 runs (8 atoms): 5 s (72 k-points) and 7 s (128 k-points) on 4 vCPUs (AMD EPYC).", "Together these used 4.8 vCPU-hours.", "Its runs, timed or not, include those on the perfect crystal, but not any shared ones behind its element's energy."]}}